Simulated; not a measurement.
{"formula": "BaIr2Si9", "space_group": "C2/c", "property": "surface energy and band edges", "of": {"face": "(0 1 0)", "termination": "half a plane of Si, with Ba at 1.36 Å beneath it as cut"}, "method": {"name": "r²SCAN on a slab, with HSE06 for the band edges that are marked so", "program": "dft", "known_error": "In our tests on ten faces, ionisation energies were on average 0.4 eV off in HSE06 and 0.8 in r²SCAN, and up to 1.1 and 1.7 too low (MgO), and seven faces' affinities 0.3 and 0.4 eV off on average, and up to 0.9 and 1.2; the surface energy is untested."}, "notes": ["The band edges given are the crystal's own.", "Broken Si–Si bonds may be left dangling, and a face that rebonds can have a far lower energy and other band edges.", "The surface stress is rough: in our test on one face of a metal, it went from 0.8 to 1.9 N/m with the mesh and the thickness.", "The cut leaves half of one plane on each side, and a face that ends in a whole plane can have very different values.", "The cut breaks 30.8 Ba–Si (3.40 to 3.71 Å) and 10.3 Si–Si (2.39 Å) bonds per nm², for the two new faces together.", "The slab is bare and stoichiometric. A learned potential (PET-OMat) chose its cut and starting positions, from which r²SCAN relaxed it, with its middle held. A reconstruction may have been missed.", "The values leave out spin–orbit coupling.", "The remaining notes are on the crystal's structure and ground state.", "In an intermetallic compound, boride, carbide or silicide of a transition metal, the gap in r²SCAN can be too wide as well as too narrow."], "caution": "Some of these results are doubtful; see the notes after them.", "values": {"surface_energy_J_per_m2": 1.22, "ionisation_energy_eV": 4.78, "electron_affinity_eV": 4.36, "ionisation_energy_hse06_eV": 4.91, "electron_affinity_hse06_eV": 4.25, "work_function_eV": 4.64, "gap_at_face_eV": 0.0, "tensile_surface_stress_averaged_over_directions_N_per_m": 0.8, "outer_atoms_move_out_from_slab_middle_A": {"Si": 0.11}}, "structure": {"cell": {"a": 6.244, "b": 21.378, "c": 6.245, "beta": 90.34}, "sites": [["Ba", "4e", 0, 0.1867, 0.25], ["Ir", "4e", 0, 0.5691, 0.25], ["Ir", "4e", 0, 0.932, 0.25], ["Si", "4e", 0, 0.7504, 0.25], ["Si", "8f", 0.0012, 0.3397, 0.9768], ["Si", "8f", 0.1278, 0.045, 0.1135], ["Si", "8f", 0.1288, 0.4556, 0.3873], ["Si", "8f", 0.2272, 0.1593, 0.7505]], "relaxed_in": "r²SCAN", "starting_structure": "a guess, made by putting other elements into another crystal's structure, and relaxing or resizing it with learned potentials", "slab": {"atoms": 96, "thickness_A": 21.4, "surface_cell": {"a": 8.8, "b": 8.86, "gamma": 90.0}}}, "ground_state": {"method": "r²SCAN", "program": "dft", "energy_above_hull_meV_per_atom": 0, "magnetic_order": "none"}, "notes_on_the_results": {"notes": ["Relaxing doubles the face's cell.", "The surface energy isn't converged with thickness: a thinner slab gives 1.12 J/m².", "The face has states of its own at the Fermi level. Moments or a larger reconstruction could open a gap and lower the energy.", "The band edges in HSE06 rest on its gap for the crystal, of 0.66 eV. In our tests on eight semiconductors of Ru or Ir, HSE06's gaps were 0.3 eV wider than measured on average, and r²SCAN's were the nearer in six.", "HSE06 was run on a mesh that is coarse for a slab with no gap, so its band edges are less sure.", "The surface stress isn't converged with thickness: a thinner slab gives 0.4 N/m.", "Another cut of this face gives 1.26 J/m²."]}, "run_times": {"this_property": ["The learned potential PET-OMat, first guess at the structure, which DFT may not use (24 atoms): 10 s on 4 vCPUs (AMD EPYC).", "The learned potential PET-OMat, screening and relaxations of candidate slabs, 3 runs (at most 128 atoms): from 1.8 min (1 face) to 11 min (15 faces) on 16 vCPUs (AMD EPYC), summing to 15 min.", "r²SCAN relaxation in a fixed cell, 13 runs (cell with vacuum): from 15 s (24 atoms, 16 k-points, 6 steps) to 4.2 min (120 atoms, 20 k-points, 7 steps) on 16 vCPUs, summing to 16 min.", "r²SCAN single point, 18 runs: from 11 s (24 atoms, 90 k-points) to 3.1 min (96 atoms, 49 k-points, cell with vacuum) on 16 vCPUs, summing to 17 min.", "r²SCAN single point (24 atoms, 16 k-points, cell with vacuum): 26 s on 4 vCPUs (Intel Xeon).", "r²SCAN single point with band energies, 4 runs: from 10 s (24 atoms, 60 k-points, bands at 1 k-point) to 4.6 min (120 atoms, 35 k-points, bands at 17 k-points, cell with vacuum) on 16 vCPUs, summing to 9.1 min.", "r²SCAN single point with band energies (24 atoms, 36 k-points, bands at 1 k-point): 12 s on 4 vCPUs (AMD EPYC).", "HSE06 single point with band energies (24 atoms, 36 k-points, bands at 6 k-points): 35 s on 32 vCPUs (AMD EPYC).", "HSE06 single point, 5 runs (cell with vacuum): from 69 s (24 atoms, 16 k-points) to 3.5 min (72 atoms, 6 k-points) on 16 vCPUs, summing to 10 min.", "Together these used 18 vCPU-hours.", "These runs were for 5 cuts of its faces together."]}}